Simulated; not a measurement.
{"formula": "Sc5Au3", "space_group": "P6_3/mcm", "property": "relaxed structure and formation energy", "method": {"name": "r²SCAN", "program": "our DFT code", "known_error": "On alloys and other crystals with few anions or none in our tests, it missed measured formation enthalpies by 0.05 eV per atom and volumes by 1.5% on average. Its competing phases and elements may have used any of our builds. Put on one zero, their energies agreed within 0.13 meV per atom in nine of ten, but about one magnetic run in fifty ended in another state."}, "notes": ["A learned potential took the relaxation's first steps, and DFT finished it. No distortion of lower symmetry was looked for, except any that an order of spins or orbitals brings, so the crystal may be unstable against one.", "The values with spin–orbit coupling rest on a further run, with no atom moved. All the others leave it out. In our tests on six compounds, our DFT code and VASP differed by 0.01 eV per atom on average in the coupling's effect on the formation energy.", "The hull is built from a list of measured and predicted phases of these elements, in the same method. Most of those were relaxed by a learned potential and then loosely by DFT, which in a few left the potential's cell as it was.", "In our tests the cohesive energies of 22 transition metals missed by 0.4 eV per atom on average, and a compound carries its elements' errors in proportion.", "The states at the Fermi level are averaged over about 0.1 eV.", "A label such as Sc1 counts that element's sites, in the structure's order.", "The formation energy is relative to hcp Sc (ferromagnetic in r²SCAN, unlike the real metal; the moments lower that metal by about 40 meV per Sc atom) and fcc Au.", "Our list of phases has no other structure of this formula, so none was compared."], "values": {"formation_energy_eV_per_atom": -0.69, "energy_above_hull_meV_per_atom": 62, "cohesive_energy_eV_per_atom": 4.49, "band_gap_eV": 0.0, "states_at_fermi_level_per_eV_per_atom": 1.31, "unenhanced_sommerfeld_coefficient_mJ_per_K2_per_mol_of_atoms": 3.08, "density_g_per_cm3": 8.19, "volume_Å3_per_atom": 20.68, "magnetic_order": "none", "formation_energy_with_spin_orbit_eV_per_atom": -0.738, "band_gap_with_spin_orbit_eV": 0.0, "states_at_fermi_level_with_spin_orbit_per_eV_per_atom": 1.16, "dimensions_of_bonding": 3, "is_polar": false, "nearest_neighbours_Å": {"Sc–Sc": 2.79, "Sc–Au": 2.87}, "neighbours": {"Sc1": "8 Sc (2 at 2.79 and 6 at 3.49 Å) and 6 Au at 2.89 Å", "Sc2": "5 Au (2 at 2.87, 1 at 2.97 and 2 at 3.07 Å) and 10 Sc (4 at 3.44, 2 at 3.48 and 4 at 3.49 Å)", "Au": "9 Sc at 2.87 to 3.07 Å and 2 Au at 3.27 Å"}, "lowest_mixture_of_other_formulas": [{"formula": "Sc2Au", "space_group": "Pnma", "share_of_atoms": 0.75, "formation_energy_eV_per_atom": -0.715, "structure_is_from": "the Materials Project"}, {"formula": "ScAu", "space_group": "Cmcm", "share_of_atoms": 0.25, "formation_energy_eV_per_atom": -0.86, "structure_is_by_analogy": true}], "energy_above_that_mixture_meV_per_atom": 62}, "structure": {"cell": {"a": 8.269, "c": 5.588}, "sites": [["Sc", "4d", "1/3", "2/3", 0], ["Sc", "6g", 0.2428, 0, 0.25], ["Au", "6g", 0.6023, 0, 0.25]], "relaxed_in": "r²SCAN", "before_relaxation": {"source": "a calculated one from the Alexandria database", "space_group": "P6_3/mcm", "cell": {"a": 8.309, "c": 5.612}, "sites": [["Sc", "4d", "1/3", "2/3", 0], ["Sc", "6g", 0.2404, 0, 0.25], ["Au", "6g", 0.6027, 0, 0.25]]}}, "notes_on_the_results": {"notes": ["The ScAu in the mixture lies 5 meV per atom below a measured form, which is in space group Pm-3m (COD 1510291).", "No lower state came from starting with parallel or opposed spins."]}, "run_times": {"relaxation_and_ground_state": ["The learned potential PET-MAD, first guess at the structure, which DFT may not use (16 atoms): 12 s on 4 vCPUs (Intel Xeon).", "Our DFT code, r²SCAN single point, 3 runs (16 atoms): from 35 s (175 k-points, light settings) to 68 s (36 k-points, spin-polarised) on 4 vCPUs (Intel Xeon), summing to 2.8 min.", "Our DFT code, r²SCAN single point, 15 runs (16 atoms, 175 k-points, spin-polarised, light settings): 5 to 85 s each on 16 vCPUs, summing to 7.5 min.", "Our DFT code, r²SCAN relaxation (16 atoms, 175 k-points, 5 steps): 12 s on 16 vCPUs (Intel Xeon).", "Our DFT code, r²SCAN single point with band energies (16 atoms, 175 k-points, bands at 78 k-points): 19 s on 16 vCPUs (Intel Xeon).", "Our DFT code, r²SCAN single point with density of states (16 atoms, 96 k-points, 768-point k-mesh for the density of states): 14 s on 16 vCPUs (Intel Xeon).", "Our DFT code, r²SCAN+SOC single point with density of states (16 atoms, 96 k-points, 768-point k-mesh for the density of states): 60 s on 16 vCPUs (Intel Xeon).", "Together these used 2.7 vCPU-hours."]}}